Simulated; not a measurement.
{"formula": "K2Se", "space_group": "Fm-3m", "property": "relaxed structure and ground state", "method": {"name": "B3LYP", "program": "dft", "in_general": "The crystal is relaxed with density functional theory in a plane-wave PAW code, using B3LYP, a hybrid functional that was fitted to molecules, with a fifth of exact exchange, with spin. DFT starts from a learned potential's guess (PET-MAD or PET-OMat) where that lies near the starting structure, and from the starting structure too where the guess goes far. A few collinear magnetic orders are tried wherever a moment survives, and the relaxation keeps the starting symmetry unless such an order lowers it. All this is at 0 K, for perfectly ordered crystals, without zero-point energy, spin–orbit coupling, a Hubbard U or long-range dispersion forces. Here r²SCAN relaxes each crystal first and searches its magnetic orders. B3LYP then relaxes it again on a coarser k-mesh, and its energy is corrected to the usual mesh by the change that r²SCAN shows between the two. In HSE06, where we tested it, that leaves an error of about 2 meV per atom in an insulator, and up to 20 in a metal. Where both functionals give a crystal no moments and a gap of over 0.15 eV, and r²SCAN shows that the coarser mesh displaces its structure, that is corrected in the same way."}, "structure": {"cell": {"a": 7.783}, "sites": [["K", "8c", 0.25, 0.25, 0.25], ["Se", "4a", 0, 0, 0]], "relaxed_in": "B3LYP", "starting_structure": "a measured one from the Crystallography Open Database", "before_relaxation": {"space_group": "Fm-3m", "cell": {"a": 7.676}, "sites": [["K", "8c", 0.25, 0.25, 0.25], ["Se", "4a", 0, 0, 0]]}}, "values": {"volume_Å3_per_atom": 39.28, "density_g_per_cm3": 2.21, "formation_energy_eV_per_atom": -1.326, "band_gap_eV": 3.27, "least_direct_gap_eV": 3.37, "magnetic_order": "none"}, "measured": ["Measured at an unlisted temperature: a = 7.676 Å (Zintl et al., Zeitschrift für Elektrochemie und angewandte physikalische Chemie 40, 588, 1934; COD 1011376). Cells that old were often given in kX units, and so may be 0.2% too short. The relaxed volume is 4.2% larger."], "notes_on_the_results": {"notes": ["Relaxed K₂Se: space group Fm-3m, 3 atoms in the primitive cell, 39.28 Å³ per atom, 2.21 g/cm³", "Neighbours: K has 4 Se at 3.37 Å [KSe₄ tetrahedron]. Se has 8 K at 3.37 Å [SeK₈ cube]. The shortest K–K distance is 3.89 Å.", "Formation energy: −1.326 eV per atom, from bcc K (space group Im-3m) and trigonal Se (space group P3_121).", "Magnetism: no moments.", "r²SCAN had relaxed the crystal to 37.78 Å³ per atom.", "Band gap (B3LYP): 3.27 eV, indirect, from X to Γ. The least direct gap is 3.37 eV, at Γ. On this structure r²SCAN's gap is 2.46 eV, and its least direct gap is 2.56 eV."]}, "run_times": {"this_calculation": ["r²SCAN single point, 3 runs (3 atoms): from 2 s (7×7×7 k-mesh) to 5 s (5×5×5 k-mesh, spin-polarised) on 4 vCPUs, summing to 9 s.", "r²SCAN relaxation, 2 runs (3 atoms): 4 s (7×7×7 k-mesh, 2 steps) and 5 s (5×5×5 k-mesh, 4 steps) on 4 vCPUs (Intel Xeon).", "B3LYP relaxation (3 atoms, 4×4×4 k-mesh, 4 steps): 21 s on 16 vCPUs (Intel Xeon).", "r²SCAN single point with band energies, 2 runs (3 atoms, 4×4×4 k-mesh): 2 s (bands at 33 k-points) and 2 s (bands at 11 k-points) on 4 vCPUs.", "B3LYP single point (3 atoms, 4×4×4 k-mesh): 5 s on 16 vCPUs (Intel Xeon).", "Together these used 8.4 vCPU-minutes."]}}